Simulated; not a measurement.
{"formula": "V3C2", "space_group": "Cmcm", "property": "orbital make-up of the electronic states", "method": {"name": "r²SCAN, with Löwdin's projections of the states", "program": "our DFT code", "known_error": "In our tests on 61 crystals, our DFT code and VASP agreed within 0.05 eV on a centre and 1 point on a share nine times in ten, but another choice of orbitals often changes a share by 10 to 60% of itself, and typically moves a centre by 0.1 eV, or by 0.3 for an early metal's d and 0.7 for a metal's p."}, "notes": ["Our DFT code projects the states on free atoms' orbitals, made orthogonal by Löwdin's method, and our own script averages over energy, so counts and shares are approximate.", "A shell's centre is the mean energy of the middle 80% of its filled states, over all its element's atoms, and its marks are the means around their 10% and 90% points. Its count includes its share of the bonds, so a formally empty shell has one too.", "Energies are from the Fermi level, and states are counted down to −17 eV. A shell may have gaps between its marks, so its centre is a mean and needn't be a level. Weight in a distant band can pull a mark far out, and the centre too.", "Densities of states are of both spins, and are converged to about 5%, except beside narrow peaks and in dips. Those at the Fermi level are averaged over about 0.1 eV, so beside a steep edge they take in its tail.", "The rest of the states lies in shells that aren't named, such as most elements' outer s, or in no orbital, as between the atoms. Most metals' empty p shells aren't projected on, so their neighbours' counts and shares take in part of that weight."], "caution": "The crystal's structure or ground state is in some doubt; see the notes after the results.", "structure": {"cell": {"a": 2.92, "b": 9.378, "c": 7.083}, "sites": [["V", "4c", 0, 0.0894, 0.25], ["V", "8f", 0, 0.3603, 0.072], ["C", "4a", 0, 0, 0], ["C", "4c", 0, 0.7374, 0.25]], "relaxed_in": "r²SCAN", "starting_structure": "a calculated one from the Alexandria database"}, "values": {"filled_shells": {"V 3d": {"electrons_per_atom": 3.9, "centre_eV": -2.8, "lower_mark_eV": -6.9, "upper_mark_eV": -0.6}, "C 2p": {"electrons_per_atom": 3.4, "centre_eV": -4.56, "lower_mark_eV": -6.3, "upper_mark_eV": -2.9}}, "states_at_the_fermi_level_per_eV_per_atom": 0.45, "mean_states_per_eV_per_atom_in_ranges_from_the_fermi_level": {"−1.5 to 0 eV": 0.52, "−0.3 to 0 eV": 0.46, "0 to 0.3 eV": 0.48, "0 to 1.5 eV": 0.69}, "shares_at_the_fermi_level_percent": {"V 3d": 91, "C 2p": 6, "the rest": 3}, "states_at_the_fermi_level_per_eV_per_atom_of_its_element": {"V 3d": 0.68, "C 2p": 0.067}}, "ground_state": {"method": "r²SCAN", "program": "our DFT code", "energy_above_hull_meV_per_atom": 27, "magnetic_order": "none"}, "notes_on_the_results": {"notes": ["Within 1.5 eV of the Fermi level the density of states, per eV and atom and averaged over about 0.1 eV, is highest (0.95) at the upper end of that range. Within 1.5 eV of the Fermi level it is lowest (0.34) at −0.60 eV.", "The remaining notes are on the crystal's structure and ground state.", "Learned potentials relaxed some other structures of this formula and put them higher, and DFT didn't calculate them, so one may still be lower."]}, "run_times": {"this_property": ["Our DFT code, r²SCAN single point with density of states (10 atoms, 845 k-points, 5,290-point k-mesh for the density of states): 24 s on 16 vCPUs (AMD EPYC)."]}}